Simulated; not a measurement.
{"formula": "Sr5Cr3O12F", "space_group": "P2_1", "property": "phonon spectrum", "method": {"name": "harmonic phonons by finite displacements in r²SCAN+U", "program": "The DFT code for the forces and phonopy 4.13 for the interpolation, with our own scripts for the force constants and sums", "known_error": "In our tests of r²SCAN on magnetic insulators, mostly with a U, the highest optical frequency at Γ, without any longitudinal shift, was typically 1% from the measured one and at worst 35% (17 crystals), and the entropy, which lacks the spins' part, up to 22% too low (4)."}, "notes": ["The force constants are from frozen waves at 8 distinct wavevectors, on a superlattice that is at least 14 Å across.", "The LO–TO splitting is from Born charges and ε∞ found by perturbation theory with PBEsol+U, on the crystal as relaxed in PBEsol+U, with a U of 2.8 eV on Cr, so the longitudinal modes and the highest frequency are less sure than the rest.", "The optical frequencies at Γ are without the shift of the longitudinal modes.", "The sums over the modes are given whether or not the crystal survives to each temperature, and leave out anharmonicity, thermal expansion and the spins' part.", "An instability between the calculated wavevectors could be missed, as could a weak one to a uniform strain.", "The Debye temperature is that of a Debye spectrum with the same mean frequency, and can lie far from the usual one, which rests on the sound waves.", "The dispersion's lines are in the reciprocal axes of the conventional cell, and run from Γ up to the wave that doubles the primitive cell. A point with * is interpolated, which is least sure for the lowest branches, and can make a real mode imaginary. At ζ = 0 the longitudinal modes have their shift for that direction. Only the lowest and the highest modes are listed, and … stands for the rest.", "Wavevectors q are in the reciprocal axes of the conventional cell.", "The remaining notes are on the crystal's structure and ground state.", "r²SCAN+U can choose the wrong magnetic order, or give one to a crystal that really has none.", "With a U, an order of the d orbitals can distort a crystal far more than it really does."], "caution": "Some of these results are doubtful; see the notes after them.", "structure": {"cell": {"a": 9.952, "b": 7.437, "c": 9.953, "beta": 119.99}, "sites": [["Sr", "2a", 0.0095, 0, 0.2598], ["Sr", "2a", 0.2407, 0.9968, 0.75], ["Sr", "2a", 0.2496, 0.4976, 0.5096], ["Sr", "2a", 0.3331, 0.749, 0.1686], ["Sr", "2a", 0.3337, 0.249, 0.1654], ["Cr", "2a", 0.0304, 0.5003, 0.1309], ["Cr", "2a", 0.3689, 0.4964, 0.8992], ["Cr", "2a", 0.3996, 0.9969, 0.5305], ["O", "2a", 0.0891, 0.3171, 0.2475], ["O", "2a", 0.0942, 0.6829, 0.2478], ["O", "2a", 0.1282, 0.5014, 0.0312], ["O", "2a", 0.1662, 0.9958, 0.9793], ["O", "2a", 0.2507, 0.6781, 0.8367], ["O", "2a", 0.2535, 0.3128, 0.8497], ["O", "2a", 0.3131, 0.0011, 0.3339], ["O", "2a", 0.34, 0.1792, 0.5887], ["O", "2a", 0.3483, 0.8134, 0.5947], ["O", "2a", 0.403, 0.4975, 0.3722], ["O", "2a", 0.4685, 0.5004, 0.0966], ["O", "2a", 0.4796, 0.4977, 0.8133], ["F", "2a", 0.0004, 0.9926, 0.5002]], "relaxed_in": "r²SCAN+U (U = 1 eV on Cr)", "starting_structure": "a calculated one from the Materials Project"}, "values": {"has_imaginary_modes": false, "highest_frequency_cm-1": 904, "optical_frequencies_at_gamma_cm-1": [23, 31, 59, 61, 65, 71, 72, 73, 80, 83, 87, 87, 88, 89, 98, 100, 103, 111, 113, 116, 119, 123, 128, 130, 132, 134, 137, 138, 140, 141, 147, 149, 150, 154, 154, 158, 159, 161, 165, 170, 170, 175, 176, 178, 180, 180, 182, 183, 184, 190, 190, 193, 194, 199, 200, 202, 205, 216, 218, 233, 234, 234, 242, 243, 243, 266, 271, 271, 273, 276, 277, 285, 285, 286, 295, 338, 339, 341, 342, 343, 348, 353, 358, 358, 359, 361, 368, 369, 370, 371, 374, 384, 387, 401, 401, 409, 409, 410, 410, 767, 771, 772, 772, 776, 782, 785, 790, 808, 813, 818, 826, 838, 838, 839, 840, 843, 852, 854, 863, 867, 870, 875, 903], "highest_longitudinal_frequency_at_gamma_cm-1": 904, "frequencies_at_zone_boundary_cm-1": {"q = (0, 0, 1/2)": [30, 46, 47, 53, 53, 63, 64, 66, 78, 78, 80, 82, 86, 88, 90, 92, 95, 98, 98, 101, 104, 105, 106, 111, 112, 120, 122, 127, 127, 130, 134, 134, 136, 138, 142, 147, 157, 158, 159, 160, 170, 170, 171, 173, 175, 176, 180, 180, 182, 186, 186, 189, 190, 191, 198, 200, 202, 204, 210, 211, 220, 225, 231, 231, 237, 240, 244, 245, 268, 270, 273, 275, 278, 279, 283, 294, 294, 303, 338, 340, 342, 343, 343, 343, 352, 355, 360, 360, 362, 367, 371, 373, 375, 378, 381, 390, 401, 402, 407, 412, 413, 416, 761, 764, 771, 772, 784, 788, 796, 803, 810, 819, 830, 832, 838, 839, 840, 843, 847, 848, 856, 865, 869, 881, 890, 899], "q = (1/2, 0, 0)": [30, 45, 46, 52, 54, 60, 66, 66, 79, 80, 80, 81, 88, 89, 90, 90, 95, 96, 97, 101, 104, 105, 107, 111, 111, 120, 123, 125, 126, 129, 135, 136, 136, 138, 144, 147, 156, 158, 159, 160, 169, 170, 171, 173, 176, 176, 179, 180, 184, 186, 187, 188, 190, 191, 198, 198, 202, 205, 210, 211, 220, 225, 231, 232, 237, 239, 244, 245, 265, 268, 274, 276, 278, 279, 282, 295, 296, 301, 338, 340, 342, 343, 344, 347, 354, 354, 360, 361, 364, 366, 369, 371, 372, 374, 388, 392, 402, 402, 405, 411, 413, 415, 760, 765, 768, 772, 787, 791, 792, 800, 811, 825, 827, 831, 838, 838, 842, 843, 847, 848, 863, 864, 865, 879, 889, 900], "q = (1/2, 0, 1/2)": [32, 46, 48, 51, 52, 63, 65, 66, 76, 80, 80, 80, 86, 88, 90, 94, 94, 96, 99, 101, 104, 104, 108, 110, 112, 119, 120, 127, 128, 129, 132, 134, 138, 139, 144, 147, 156, 158, 159, 160, 169, 170, 170, 174, 176, 176, 180, 181, 182, 186, 186, 187, 190, 191, 197, 200, 202, 205, 210, 211, 219, 227, 231, 231, 237, 238, 245, 245, 269, 269, 271, 276, 277, 279, 282, 294, 295, 300, 337, 339, 340, 342, 344, 345, 356, 358, 358, 361, 363, 367, 370, 374, 375, 376, 383, 386, 400, 404, 408, 412, 413, 415, 761, 764, 771, 771, 784, 789, 795, 798, 817, 823, 824, 831, 837, 839, 842, 843, 847, 848, 856, 864, 871, 881, 890, 898], "q = (0, 1/2, 0)": [51, 51, 54, 54, 62, 62, 68, 68, 76, 76, 82, 82, 85, 85, 102, 102, 108, 108, 109, 109, 114, 114, 116, 116, 119, 119, 123, 123, 136, 136, 139, 139, 140, 140, 144, 144, 150, 150, 158, 158, 158, 158, 165, 165, 173, 173, 175, 175, 186, 186, 187, 187, 190, 190, 193, 193, 210, 210, 210, 210, 216, 216, 236, 236, 238, 238, 239, 239, 269, 269, 274, 274, 280, 280, 282, 282, 294, 294, 341, 341, 343, 343, 350, 350, 358, 358, 361, 361, 364, 364, 370, 370, 378, 378, 382, 382, 399, 399, 402, 402, 417, 417, 764, 764, 767, 767, 775, 775, 793, 793, 800, 800, 836, 836, 837, 837, 841, 841, 844, 844, 875, 875, 881, 881, 899, 899], "q = (0, 1/2, 1/2)": [54, 54, 60, 60, 64, 64, 75, 75, 78, 78, 85, 85, 87, 87, 92, 92, 100, 100, 106, 106, 114, 114, 115, 115, 120, 120, 133, 133, 135, 135, 140, 140, 146, 146, 147, 147, 152, 152, 154, 154, 158, 158, 161, 161, 173, 173, 176, 176, 180, 180, 185, 185, 191, 191, 194, 194, 202, 202, 211, 211, 218, 218, 234, 234, 238, 238, 242, 242, 273, 273, 275, 275, 278, 278, 287, 287, 295, 295, 338, 338, 341, 341, 346, 346, 359, 359, 362, 362, 367, 367, 372, 372, 378, 378, 382, 382, 400, 400, 406, 406, 413, 413, 755, 755, 766, 766, 778, 778, 792, 792, 811, 811, 835, 835, 838, 838, 840, 840, 846, 846, 869, 869, 883, 883, 899, 899], "q = (1/2, 1/2, 0)": [54, 54, 59, 59, 64, 64, 74, 74, 78, 78, 84, 84, 90, 90, 94, 94, 98, 98, 104, 104, 114, 114, 115, 115, 120, 120, 134, 134, 135, 135, 140, 140, 146, 146, 148, 148, 152, 152, 153, 153, 158, 158, 161, 161, 174, 174, 176, 176, 181, 181, 187, 187, 190, 190, 193, 193, 202, 202, 211, 211, 217, 217, 234, 234, 237, 237, 242, 242, 269, 269, 274, 274, 280, 280, 283, 283, 302, 302, 338, 338, 342, 342, 346, 346, 358, 358, 360, 360, 364, 364, 371, 371, 378, 378, 385, 385, 402, 402, 409, 409, 410, 410, 755, 755, 766, 766, 778, 778, 796, 796, 814, 814, 829, 829, 836, 836, 840, 840, 841, 841, 874, 874, 890, 890, 893, 893], "q = (1/2, 1/2, 1/2)": [54, 54, 60, 60, 65, 65, 73, 73, 78, 78, 84, 84, 89, 89, 93, 93, 99, 99, 104, 104, 114, 114, 116, 116, 120, 120, 134, 134, 134, 134, 141, 141, 146, 146, 148, 148, 152, 152, 153, 153, 158, 158, 161, 161, 174, 174, 175, 175, 181, 181, 187, 187, 189, 189, 194, 194, 202, 202, 211, 211, 218, 218, 233, 233, 237, 237, 243, 243, 271, 271, 275, 275, 281, 281, 287, 287, 294, 294, 337, 337, 342, 342, 348, 348, 358, 358, 361, 361, 366, 366, 372, 372, 376, 376, 384, 384, 400, 400, 408, 408, 412, 412, 755, 755, 767, 767, 778, 778, 794, 794, 808, 808, 836, 836, 838, 838, 841, 841, 843, 843, 871, 871, 884, 884, 898, 898]}, "dispersion_cm-1": {"(ζ, 0, 0)": {"ζ = 0": [0, 0, 0, 23, 31, 61, 61, 65, 72, 72, 75, 80, 83, 87, 87, 88, 89, "…", 863, 870, 870, 893, 903], "ζ = 1/4*": [20, 27, 34, 39, 51, 61, 62, 69, 73, 76, 77, 79, 80, 83, 86, "…", 864, 869, 874, 892, 902], "ζ = 1/2": [30, 45, 45, 52, 54, 60, 66, 66, 79, 80, 80, 81, 88, 89, 90, 90, "…", 864, 865, 879, 889, 900]}, "(0, ζ, 0)": {"ζ = 0": [0, 0, 0, 23, 31, 59, 64, 66, 71, 73, 74, 80, 83, 87, 87, 88, 89, "…", 867, 869, 875, 896, 903], "ζ = 1/4*": [26, 30, 44, 52, 61, 62, 64, 65, 73, 74, 76, 78, 81, 85, 87, "…", 872, 875, 878, 897, 901], "ζ = 1/2": [51, 51, 54, 54, 62, 62, 68, 68, 76, 76, 82, 82, 85, 85, 102, 102, 108, 108, 109, 109, 114, 114, 116, 116, 119, 119, 123, 123, 136, 136, "…", 841, 841, 844, 844, 875, 875, 881, 881, 899, 899]}, "(0, 0, ζ)": {"ζ = 0": [0, 0, 0, 27, 31, 59, 61, 65, 72, 73, 75, 80, 83, 87, 87, 88, 89, "…", 863, 870, 875, 891, 903], "ζ = 1/4*": [22, 26, 34, 40, 51, 61, 67, 67, 70, 75, 77, 78, 82, 83, 86, "…", 864, 870, 878, 891, 901], "ζ = 1/2": [30, 46, 47, 53, 53, 63, 64, 66, 78, 78, 80, 82, 86, 87, 90, 92, "…", 865, 869, 881, 890, 899]}}, "density_of_states": {"bin_width_cm-1": 50, "percent_of_modes": [2, 12, 15, 16, 9, 8, 5, 10, 4, 0, 0, 0, 0, 0, 0, 6, 8, 5, 0]}, "mean_frequency_cm-1": 328, "mean_frequency_by_element_cm-1": {"Sr": 131, "Cr": 393, "O": 403, "F": 217}, "debye_temperature_of_the_mean_frequency_K": 630, "widest_gap_cm-1": 337, "branch_groups": [{"branches": 68, "range_cm-1": [0, 252], "kinetic_energy_percent": {"Sr": 43, "O": 41, "Cr": 13}}, {"branches": 10, "range_cm-1": [265, 303], "kinetic_energy_percent": {"O": 58, "F": 32}}, {"branches": 18, "range_cm-1": [335, 392], "kinetic_energy_percent": {"O": 83, "Cr": 14}}, {"branches": 6, "range_cm-1": [399, 417], "kinetic_energy_percent": {"O": 84, "Cr": 15}}, {"branches": 24, "range_cm-1": [754, 904], "kinetic_energy_percent": {"O": 78, "Cr": 22}}], "zero_point_energy_meV_per_atom": 61.0, "vibrational_free_energy_meV_per_atom": {"50 K": 61, "100 K": 58, "200 K": 45, "298 K": 24, "600 K": -79, "1000 K": -270}, "vibrational_entropy_J_per_K_mol_atoms": {"50 K": 2.3, "100 K": 7.6, "200 K": 17.2, "298 K": 24.5, "600 K": 39.6, "1000 K": 51.7}, "isochoric_heat_capacity_J_per_K_mol_atoms": {"50 K": 4.7, "100 K": 10.7, "200 K": 16.8, "298 K": 19.7, "600 K": 23.1, "1000 K": 24.2}, "isochoric_specific_heat_at_298_K_J_per_g_K": 0.513, "mean_on_site_force_constant_N_per_m": {"Sr": 108, "Cr": 740, "O": 221, "F": 63}, "rms_displacement_along_one_axis_at_298_K_Å": {"Sr": 0.098, "Cr": 0.083, "O": 0.125, "F": 0.156}, "rms_displacement_along_one_axis_at_0_K_Å": {"Sr": 0.043, "Cr": 0.04, "O": 0.067, "F": 0.075}, "rms_displacement_by_axis_at_298_K_Å": {"Sr": {"a": 0.103, "b": 0.086, "c": 0.104}, "Cr": {"a": 0.082, "b": 0.082, "c": 0.083}, "O": {"a": 0.128, "b": 0.117, "c": 0.129}, "F": {"a": 0.109, "b": 0.222, "c": 0.109}}}, "ground_state": {"method": "r²SCAN+U", "program": "dft", "energy_above_hull_meV_per_atom": 0, "magnetic_order": "ferromagnetic", "kind_of_order_is_decided_in_this_method": false}, "notes_on_the_results": {"notes": ["The zone's boundary is listed only where a wave doubles the cell. The softest mode there has 43% of its kinetic energy on O, 32% on Sr and 18% on F.", "The forces are those of its calculated ferromagnetic order at 0 K.", "Its d or f orbitals are ordered, and how its modes split depends on which of their states the search found.", "The remaining notes are on the crystal's structure and ground state.", "The crystal's structure is within 0.1 Å of space group P6_3.", "The crystal's relaxation began in space group P6_3/m with 42 atoms in the primitive cell, and didn't keep that symmetry.", "The magnetic order is undecided, since the lowest states are too close to rank with confidence.", "The gap depends on the order: in r²SCAN+U and on the same k-points, another state, with opposed spins and no net moment, has a gap that is 0.07 eV wider.", "In our tests on oxides of tetravalent or pentavalent Cr, so narrow a gap in r²SCAN with a U was typically a quarter of HSE06's. So it may be several times too narrow, though the only one that we could set against measurement was too wide."]}, "run_times": {"this_property": ["r²SCAN+U single point, 127 runs (42 atoms, 128 k-points, spin-polarised): 3.2 to 6.7 min each on 16 vCPUs (AMD EPYC), summing to 11 h.", "r²SCAN+U single point, 441 runs (84 atoms, 64 k-points, spin-polarised): 4.8 to 11 min each on 32 vCPUs, summing to 46 h.", "PBEsol+U single point, 3 runs (42 atoms, spin-polarised): from 26 s (16 k-points) to 2.0 min (96 k-points) on 16 vCPUs (AMD EPYC), summing to 3.0 min.", "PBEsol+U search for the lowest filling of the orbitals (42 atoms, 6 k-points, spin-polarised, light settings): 6.5 min on 16 vCPUs (AMD EPYC).", "PBEsol+U relaxation, 2 runs (42 atoms, spin-polarised): 1.8 min (72 k-points, 2 steps) and 2.7 min (36 k-points, 9 steps) on 16 vCPUs (AMD EPYC).", "PBEsol+U single point with band energies, 2 runs (42 atoms, 72 k-points, spin-polarised): 2.3 min (bands at 27 k-points) and 3.0 min (bands at 65 k-points) on 16 vCPUs (AMD EPYC).", "PBEsol+U DFPT permittivity and Born charges with their ground state (42 atoms, 72 k-points, 288-point k-mesh for the field's response in a reduced basis, spin-polarised): 33 min on 32 vCPUs (Intel Xeon).", "phonopy, phonon spectrum and thermal properties from given force constants (42 atoms): 12 s on 4 vCPUs (AMD EPYC).", "phonopy, phonon density of states from given force constants (42 atoms): 4 s on 4 vCPUs (AMD EPYC).", "phonopy, phonon dispersion from given force constants (42 atoms): 2 s on 4 vCPUs (AMD EPYC).", "Together these used 1670 vCPU-hours."]}}